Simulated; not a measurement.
{"formula": "Ba2MgNiIn6", "space_group": "R-3m", "property": "orbital make-up of the electronic states", "method": {"name": "r²SCAN, with Löwdin's projections of the states", "program": "our DFT code", "known_error": "In our tests on 61 crystals, our DFT code and VASP agreed within 0.05 eV on a centre and 1 point on a share nine times in ten, but another choice of orbitals often changes a share by 10 to 60% of itself, and typically moves a centre by 0.1 eV, or by 0.3 for an early metal's d and 0.7 for a metal's p."}, "notes": ["Our DFT code projects the states on free atoms' orbitals, made orthogonal by Löwdin's method, and our own script averages over energy, so counts and shares are approximate.", "A shell's centre is the mean energy of the middle 80% of its filled states, over all its element's atoms, and its marks are the means around their 10% and 90% points. Its count includes its share of the bonds, so a formally empty shell has one too.", "Energies are from the Fermi level, and states are counted down to −12 eV, or −17 for Ba 5p, In 5s and In 5p. A shell may have gaps between its marks, so its centre is a mean and needn't be a level. Weight in a distant band can pull a mark far out, and the centre too.", "Densities of states are of both spins, and are converged to about 5%, except beside narrow peaks and in dips. Those at the Fermi level are averaged over about 0.1 eV, so beside a steep edge they take in its tail.", "The rest of the states lies in shells that aren't named, such as most elements' outer s, or in no orbital, as between the atoms. Most metals' empty p shells aren't projected on, so their neighbours' counts and shares take in part of that weight.", "The empty d shell of Ba is projected on for the shares, and not for the counts.", "The d shell of Ba is wide enough to take in part of the neighbours' states, so its weight at the Fermi level can be too high.", "These states are calculated without spin–orbit coupling, which would split Ba 5p and In 5p."], "structure": {"cell": {"a": 7.021, "c": 20.315}, "sites": [["Ba", "6c", 0, 0, 0.2913], ["Mg", "3a", 0, 0, 0], ["Ni", "3b", 0, 0, 0.5], ["In", "18h", 0.1455, 0.8545, 0.1139]], "relaxed_in": "r²SCAN", "starting_structure": "a calculated one from the Alexandria database"}, "values": {"filled_shells": {"Ba 5p": {"electrons_per_atom": 6.0, "centre_eV": -14.31, "lower_mark_eV": -14.5, "upper_mark_eV": -14.2}, "Ni 3d": {"electrons_per_atom": 9.0, "centre_eV": -1.88, "lower_mark_eV": -2.9, "upper_mark_eV": -0.8}, "In 5s": {"electrons_per_atom": 1.3, "centre_eV": -5.37, "lower_mark_eV": -8.1, "upper_mark_eV": -1.9}, "In 5p": {"electrons_per_atom": 2.4, "centre_eV": -2.56, "lower_mark_eV": -6.8, "upper_mark_eV": -0.5}}, "states_at_the_fermi_level_per_eV_per_atom": 0.4, "mean_states_per_eV_per_atom_in_ranges_from_the_fermi_level": {"−1.5 to 0 eV": 0.64, "−0.3 to 0 eV": 0.44, "0 to 0.3 eV": 0.39, "0 to 1.5 eV": 0.46}, "shares_at_the_fermi_level_percent": {"In 5p": 50, "Ba 5d": 20, "In 5s": 12, "Ni 3d": 11, "the rest": 6}, "states_at_the_fermi_level_per_eV_per_atom_of_its_element": {"Ba 5d": 0.4, "Ni 3d": 0.45, "In 5s": 0.078, "In 5p": 0.33}}, "ground_state": {"method": "r²SCAN", "program": "our DFT code", "energy_above_hull_meV_per_atom": 112, "magnetic_order": "none"}, "notes_on_the_results": {"notes": ["Within 1.5 eV of the Fermi level the density of states, per eV and atom and averaged over about 0.1 eV, is highest (0.88) at the lower end of that range. Within 1.5 eV of the Fermi level it is lowest (0.28) at +0.65 eV."]}, "run_times": {"this_property": ["Our DFT code, r²SCAN single point with density of states, 2 runs (10 atoms, 6×6×6 k-mesh, 11×11×11 k-mesh for the density of states): 40 to 41 s each on 16 vCPUs (Intel Xeon).", "Of these, the runs added for the analysis of the shells (methods run: r²SCAN) used 11 vCPU-minutes.", "Of these, the runs added for the analysis of the Fermi level (methods run: r²SCAN) used 11 vCPU-minutes.", "A calculation may also rest on runs that weren't added for it."]}}